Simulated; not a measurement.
{"material": "amorphous SiO₂/largely crystalline HfO₂ with an oxide layer of 50% La and 50% Nb, at 10.9×10¹⁴ cations/cm²", "family": "thinner and thicker dipole layers between amorphous silica and largely crystalline hafnia", "design": {"dopant": "La", "codopant": "Nb", "share": 50, "cations": 12}, "added_cations_1e14_per_cm2": {"La": 5.44, "Nb": 5.44}, "method": "Learned potentials made this structure. NEP89 quenched the two films, and PET-MAD relaxed them, and then, with every mass set to 25 u, melted the middle of the stack at 5000 K, held it at 3200 K for 4.5 ps, cooled it to 1400 K in 9 ps and then to 100 K, and relaxed it. r²SCAN at 500 eV (PAW, Γ point, dipole correction) then relaxed it for up to 12 steps, towards 0.12 eV/Å. Atoms tagged 0 stayed where the potentials put them, and those tagged 2 moved as one body. The undoped stacks' and crystalline oxides' values were calculated beforehand in the DFT code, with the same PAW files. A threshold shift is the vacuum step of a blank, which is the same stack with a layer of HfO₂, less this stack's. The blank's layer has as many cations as this one. What HSE06 adds to the blank is taken from a blank with eight. No cell was tested for whether bonds still join the silica to the hafnia.", "check_against_measurements": "At this dose the method failed its check. With La, Al and Y, mean shifts from the blank were 0.37 V off, where predicting no shift gives 0.29, though the three came out in the measured order. From the stack with no layer, which wasn't the check's zero, they were 0.20 V off. The measured values were interpolated or scaled from other doses, and the other elements and quantities are unchecked at this one. Measured with La alone, in other stacks: −55 mV for each 10¹⁴/cm² (Suarez-Segovia et al., IEEE Electron Device Letters), and −0.35 V from a cap of unknown dose (Sato et al., VLSI Symposium 2008). No measured shift was compared for Nb.", "limits": "There is no silicon channel, gate metal or fixed charge, and the layer was put at the interface by hand. The potentials have no explicit long-range electrostatics. PET-MAD's energies favour large dipoles more than r²SCAN's do, so it probably exaggerates differences between layers. The slab's free faces can set its gap. The melt's height is fixed by an assumed volume for each oxide, which the added thickness mostly repeats.", "note": "This is one small glass. Its step scatters from glass to glass by 0.6 to 1.2 V, depending on the layer, so only the mean of many is a prediction. A state's shares are as the DFT code divides it among the atoms, and another division would give other shares.", "zero_of_the_shifts": "The blank only adds HfO₂ to HfO₂, which should shift nothing, yet its vacuum step lies 0.41 ± 0.05 V from that of the stack with no layer, for an unknown cause. So the zero of these shifts is unsure by about that much, and those from the blank were mostly more negative than the measured ones.", "threshold_shift_of_all_cells_V": {"mean": -0.447, "standard_error": 0.075, "cells": 128, "mean_from_the_stack_with_no_layer": -0.037}, "r2SCAN": {"vacuum_step_hafnia_less_silica_eV": -0.325, "slab_gap_eV": 3.384, "highest_filled_state_shares": {"Si": 0.0, "O": 0.94, "Hf": 0.05, "Nb": 0.0, "La": 0.01}, "lowest_empty_state_shares": {"Si": 0.02, "O": 0.29, "Hf": 0.0, "Nb": 0.68, "La": 0.01}, "threshold_shift_V": -1.128, "largest_force_left_eV_per_angstrom": 0.115, "dopants": {"La": {"effective_coordination_number": 5.73, "oxygen_bond_angstrom": 2.437, "share_of_its_oxygens_on_Si": 0.14, "share_of_its_oxygens_on_Hf": 0.69}, "Nb": {"effective_coordination_number": 4.73, "oxygen_bond_angstrom": 1.919, "share_of_its_oxygens_on_Si": 0.26, "share_of_its_oxygens_on_Hf": 0.44}}, "Si_O_Si_bridges": 42, "oxygens_on_one_Si": 12, "O_O_bonds": 0}, "structure_from_the_learned_potentials": {"cell_angstrom": [10.5, 10.5, 31.0], "elements": "Si O Si O O O O O O Si O O Si O O O Si O O O Si O O O Si O O O O O Si O Si Si Si Si Si Si O O O O O Si Si O O O Si O O Si O Si Si O O Si O Si O O O O Si O O O O O Si O O O O Hf O O O O Hf O O Hf O Hf Hf O O O O O Hf O Hf O Hf O Hf Hf Hf O Hf O Hf O Hf O Hf O O Hf O O Hf O Hf O O O O O O Hf Hf Hf Hf O O O O Hf O O O O O O O O O Hf O O Nb O O O O Nb O O O O O O La Nb O La La O O O O O O O O La O O La Nb O La O Nb Nb O", "tags": "110101100111101110000000111110101111000111001001001010011001101110010001122221121222121211112112111212122211222112112211121112211222222211112212111111111111111111111111111111111111", "positions_angstrom": [[0.498, 4.237, 13.566], [10.348, 0.517, 10.466], [9.562, 9.841, 6.408], [7.433, 2.67, 14.651], [8.583, 8.67, 5.8], [0.436, 5.817, 13.182], [0.894, 3.166, 12.379], [3.155, 3.699, 7.963], [9.185, 4.072, 5.703], [3.588, 5.568, 11.382], [2.987, 1.474, 11.658], [3.797, 10.103, 10.018], [6.301, 7.566, 9.314], [2.905, 9.26, 7.696], [4.753, 7.884, 8.894], [5.937, 3.526, 9.835], [3.386, 8.781, 9.165], [1.441, 1.63, 7.399], [7.373, 2.01, 5.883], [2.531, 6.176, 7.413], [7.741, 3.559, 6.334], [5.068, 5.57, 7.693], [2.299, 7.861, 5.472], [6.284, 1.317, 8.154], [3.854, 0.079, 11.56], [1.561, 2.9, 9.778], [8.419, 6.106, 13.412], [5.175, 5.52, 11.634], [8.076, 10.18, 11.228], [8.574, 0.166, 7.425], [6.692, 9.562, 11.764], [7.752, 3.458, 7.99], [3.091, 8.006, 13.369], [6.977, 2.53, 9.068], [6.327, 4.85, 10.733], [8.967, 1.04, 11.077], [7.122, 0.737, 6.898], [2.515, 6.272, 5.796], [0.587, 4.054, 7.419], [4.248, 7.703, 14.474], [6.259, 5.344, 14.649], [3.384, 5.669, 9.777], [2.121, 0.061, 5.495], [1.067, 1.28, 5.83], [7.991, 8.879, 14.448], [4.037, 5.784, 5.319], [10.129, 0.573, 5.496], [9.822, 7.574, 11.565], [3.575, 5.255, 8.247], [0.416, 9.106, 6.92], [7.296, 4.231, 11.888], [7.108, 8.424, 6.499], [9.024, 1.653, 12.568], [5.492, 5.781, 6.132], [1.964, 9.177, 6.37], [6.433, 8.43, 10.655], [3.307, 9.442, 12.593], [1.657, 3.068, 8.135], [7.347, 8.009, 8.059], [2.112, 2.84, 11.334], [6.792, 6.056, 9.732], [6.373, 9.893, 6.34], [2.086, 8.161, 9.857], [3.067, 4.091, 11.726], [9.746, 6.933, 13.014], [0.985, 2.749, 5.121], [1.237, 5.369, 5.247], [8.086, 1.994, 10.093], [6.233, 7.219, 5.866], [6.572, 4.59, 5.806], [0.334, 4.105, 5.818], [6.965, 8.83, 13.185], [3.883, 6.256, 19.487], [2.366, 8.208, 24.059], [0.603, 3.275, 25.874], [4.115, 7.095, 24.345], [5.861, 5.688, 23.86], [8.0, 9.527, 21.634], [2.266, 8.497, 20.113], [7.619, 0.468, 25.811], [5.53, 6.958, 15.791], [4.111, 3.279, 25.872], [0.61, 0.466, 25.816], [4.109, 1.844, 24.347], [9.322, 0.703, 19.603], [0.615, 7.092, 24.352], [9.344, 0.568, 21.563], [7.607, 3.278, 25.87], [2.639, 4.438, 17.338], [7.596, 6.505, 19.029], [1.034, 4.299, 22.094], [3.776, 10.439, 18.839], [9.358, 4.427, 25.447], [7.44, 4.235, 22.083], [5.853, 3.082, 21.629], [2.354, 0.431, 23.862], [9.484, 7.879, 21.49], [4.214, 1.936, 22.213], [4.091, 8.282, 18.99], [2.357, 4.427, 25.447], [2.225, 8.956, 22.002], [5.859, 2.959, 24.052], [2.619, 5.548, 21.712], [4.108, 5.718, 25.813], [0.605, 1.841, 24.345], [4.121, 8.527, 25.874], [6.115, 10.19, 21.701], [0.904, 7.204, 22.242], [5.86, 4.428, 25.441], [7.615, 8.527, 25.872], [5.866, 8.211, 24.05], [4.62, 4.132, 18.314], [10.471, 2.179, 22.016], [9.358, 5.687, 23.866], [9.465, 4.256, 22.087], [9.488, 3.78, 13.991], [9.368, 9.68, 25.443], [9.369, 8.209, 24.058], [9.486, 5.904, 20.892], [9.663, 8.389, 19.604], [5.26, 8.406, 17.329], [0.62, 8.524, 25.879], [0.261, 9.624, 21.866], [1.982, 6.052, 18.282], [1.067, 2.973, 20.28], [7.61, 1.843, 24.341], [5.868, 9.677, 25.442], [7.484, 1.562, 22.197], [3.989, 9.986, 21.673], [5.862, 0.435, 23.86], [7.606, 5.72, 25.819], [7.615, 7.094, 24.346], [4.112, 0.468, 25.815], [2.356, 2.955, 24.062], [9.364, 0.434, 23.855], [2.351, 5.683, 23.864], [5.796, 1.192, 20.368], [5.175, 5.59, 17.133], [3.734, 7.252, 22.222], [5.353, 2.543, 17.494], [0.609, 5.716, 25.824], [2.366, 9.677, 25.447], [5.772, 8.655, 20.255], [9.357, 2.962, 24.054], [1.479, 2.948, 16.509], [8.375, 4.17, 17.746], [7.317, 8.004, 15.647], [8.142, 10.458, 14.838], [1.388, 4.048, 14.893], [9.06, 5.362, 18.936], [1.796, 0.945, 20.562], [2.858, 1.944, 16.108], [6.883, 0.259, 17.582], [4.36, 4.565, 21.819], [6.051, 3.939, 19.783], [10.162, 2.166, 15.971], [7.638, 2.155, 18.544], [0.708, 9.422, 15.287], [1.683, 8.158, 14.162], [6.034, 6.291, 21.124], [10.482, 8.854, 9.914], [10.012, 9.163, 16.761], [2.54, 7.819, 17.688], [0.192, 0.344, 14.25], [1.982, 10.08, 16.38], [3.384, 2.85, 19.725], [0.956, 2.48, 18.318], [3.025, 6.79, 12.267], [9.568, 3.621, 20.064], [7.821, 8.775, 18.093], [1.706, 4.952, 19.931], [5.478, 0.159, 11.883], [4.768, 0.475, 16.717], [7.556, 4.428, 13.759], [10.499, 6.069, 17.961], [0.867, 9.853, 18.638], [7.729, 7.152, 22.31], [9.099, 1.642, 14.471], [3.66, 1.112, 20.416], [9.499, 8.241, 14.093]]}, "structure_after_r2SCAN": {"cell_angstrom": [10.5, 10.5, 31.0], "elements": "Si O Si O O O O O O Si O O Si O O O Si O O O Si O O O Si O O O O O Si O Si Si Si Si Si Si O O O O O Si Si O O O Si O O Si O Si Si O O Si O Si O O O O Si O O O O O Si O O O O Hf O O O O Hf O O Hf O Hf Hf O O O O O Hf O Hf O Hf O Hf Hf Hf O Hf O Hf O Hf O Hf O O Hf O O Hf O Hf O O O O O O Hf Hf Hf Hf O O O O Hf O O O O O O O O O Hf O O Nb O O O O Nb O O O O O O La Nb O La La O O O O O O O O La O O La Nb O La O Nb Nb O", "tags": "110101100111101110000000111110101111000111001001001010011001101110010001122221121222121211112112111212122211222112112211121112211222222211112212111111111111111111111111111111111111", "positions_angstrom": [[0.531, 4.252, 13.453], [10.334, 0.493, 10.268], [9.562, 9.841, 6.408], [7.512, 2.582, 14.517], [8.583, 8.67, 5.8], [0.449, 5.803, 12.992], [0.957, 3.149, 12.313], [3.155, 3.699, 7.963], [9.185, 4.072, 5.703], [3.642, 5.491, 11.356], [3.003, 1.398, 11.607], [3.913, 10.107, 9.939], [6.307, 7.549, 9.295], [2.905, 9.26, 7.696], [4.768, 7.857, 8.834], [5.904, 3.529, 9.789], [3.434, 8.777, 9.144], [1.441, 1.63, 7.399], [7.373, 2.01, 5.883], [2.531, 6.176, 7.413], [7.741, 3.559, 6.334], [5.068, 5.57, 7.693], [2.299, 7.861, 5.472], [6.284, 1.317, 8.154], [3.912, 0.038, 11.495], [1.575, 2.873, 9.76], [8.419, 6.061, 13.334], [5.23, 5.504, 11.584], [8.096, 10.142, 11.132], [8.574, 0.166, 7.425], [6.722, 9.546, 11.713], [7.752, 3.458, 7.99], [3.159, 7.936, 13.27], [6.956, 2.533, 9.049], [6.375, 4.833, 10.681], [8.984, 1.003, 10.95], [7.122, 0.737, 6.898], [2.515, 6.272, 5.796], [0.587, 4.054, 7.419], [4.371, 7.674, 14.302], [6.287, 5.248, 14.51], [3.382, 5.654, 9.769], [2.121, 0.061, 5.495], [1.067, 1.28, 5.83], [8.102, 8.843, 14.325], [4.037, 5.784, 5.319], [10.129, 0.573, 5.496], [9.716, 7.453, 11.374], [3.575, 5.255, 8.247], [0.416, 9.106, 6.92], [7.378, 4.181, 11.767], [7.108, 8.424, 6.499], [9.112, 1.662, 12.403], [5.492, 5.781, 6.132], [1.964, 9.177, 6.37], [6.383, 8.405, 10.641], [3.36, 9.359, 12.466], [1.657, 3.068, 8.135], [7.347, 8.009, 8.059], [2.167, 2.784, 11.296], [6.826, 6.046, 9.68], [6.373, 9.893, 6.34], [2.158, 8.17, 9.879], [3.188, 3.987, 11.666], [9.717, 6.87, 12.853], [0.985, 2.749, 5.121], [1.237, 5.369, 5.247], [8.067, 1.975, 10.038], [6.233, 7.219, 5.866], [6.572, 4.59, 5.806], [0.334, 4.105, 5.818], [7.008, 8.802, 13.117], [3.928, 6.261, 19.234], [2.446, 8.169, 23.74], [0.683, 3.235, 25.555], [4.194, 7.055, 24.027], [5.94, 5.648, 23.541], [8.077, 9.483, 21.269], [2.339, 8.486, 19.827], [7.699, 0.428, 25.492], [5.66, 6.948, 15.609], [4.19, 3.239, 25.553], [0.689, 0.426, 25.498], [4.188, 1.804, 24.028], [9.378, 0.654, 19.279], [0.694, 7.052, 24.033], [9.406, 0.526, 21.244], [7.686, 3.238, 25.551], [2.767, 4.392, 17.088], [7.694, 6.496, 18.737], [1.121, 4.269, 21.773], [3.825, 10.421, 18.548], [9.437, 4.388, 25.128], [7.526, 4.18, 21.789], [5.913, 3.067, 21.334], [2.433, 0.392, 23.543], [9.577, 7.837, 21.188], [4.307, 1.898, 21.923], [4.154, 8.275, 18.71], [2.436, 4.387, 25.128], [2.313, 8.952, 21.711], [5.938, 2.92, 23.733], [2.696, 5.538, 21.383], [4.187, 5.679, 25.494], [0.684, 1.802, 24.026], [4.201, 8.487, 25.555], [6.197, 10.169, 21.401], [0.992, 7.174, 21.927], [5.94, 4.389, 25.122], [7.694, 8.488, 25.553], [5.945, 8.172, 23.732], [4.695, 4.105, 18.059], [10.529, 2.152, 21.689], [9.438, 5.648, 23.548], [9.535, 4.213, 21.779], [9.543, 3.755, 13.879], [9.448, 9.64, 25.124], [9.448, 8.17, 23.74], [9.569, 5.862, 20.59], [9.792, 8.317, 19.308], [5.333, 8.432, 17.062], [0.699, 8.485, 25.56], [0.342, 9.607, 21.537], [2.066, 6.037, 17.963], [1.15, 2.953, 19.999], [7.69, 1.804, 24.022], [5.947, 9.637, 25.123], [7.557, 1.506, 21.882], [4.086, 9.959, 21.367], [5.942, 0.395, 23.541], [7.686, 5.68, 25.5], [7.694, 7.055, 24.028], [4.191, 0.428, 25.497], [2.436, 2.916, 23.743], [9.443, 0.395, 23.537], [2.431, 5.644, 23.545], [5.868, 1.165, 20.06], [5.255, 5.617, 16.945], [3.808, 7.241, 21.913], [5.427, 2.545, 17.215], [0.688, 5.677, 25.505], [2.446, 9.637, 25.129], [5.866, 8.637, 19.933], [9.437, 2.922, 23.735], [1.644, 2.899, 16.254], [8.466, 4.181, 17.434], [7.47, 7.951, 15.525], [8.262, 10.422, 14.678], [1.455, 4.136, 14.755], [9.173, 5.362, 18.621], [1.888, 0.929, 20.312], [3.022, 1.954, 15.712], [6.961, 0.277, 17.267], [4.433, 4.551, 21.518], [6.147, 3.94, 19.5], [10.324, 2.097, 15.746], [7.691, 2.164, 18.256], [0.79, 9.416, 15.084], [1.769, 8.08, 14.07], [6.107, 6.268, 20.816], [10.523, 8.797, 9.868], [10.09, 9.158, 16.513], [2.631, 7.808, 17.384], [0.278, 0.293, 13.967], [2.051, 10.136, 16.156], [3.502, 2.838, 19.471], [1.159, 2.364, 18.038], [3.044, 6.69, 12.224], [9.678, 3.6, 19.728], [7.881, 8.807, 17.944], [1.783, 4.92, 19.604], [5.52, 0.157, 11.872], [4.867, 0.45, 16.401], [7.598, 4.346, 13.654], [10.605, 6.013, 17.596], [0.959, 9.874, 18.391], [7.816, 7.119, 21.998], [9.216, 1.596, 14.301], [3.746, 1.089, 20.115], [9.579, 8.211, 13.885]]}, "run_times": ["melt and quench of 2 cells with the learned potential PET-MAD, 64 runs (180 atoms): 2,250 to 5,180 s each on 4 vCPUs (AMD EPYC, Intel Xeon).", "r²SCAN relaxation, 128 runs (180 atoms): 137 to 967 s each on 16 vCPUs (AMD EPYC, Intel Xeon).", "HSE06 single point, 4 runs (180 atoms): 591 to 1,078 s each on 16 vCPUs (AMD EPYC, Intel Xeon)."]}